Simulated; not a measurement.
{"series": "Loss of Ph from SePhZ as a radical, in the gas", "what_changes": "the ligand Z, which stays", "about": "These values are gathered from the members' own records, and the series may have further members that aren't given here. A pair of members is compared in the methods that have both. The methods disagree on it if two put it in opposite orders, each by more than any stated margin, and it's otherwise too close to tell if one is within that margin. Signs are counted likewise. A percentage is null where the mean size is within the margin. Agreement between methods doesn't show that they're right.", "quantities": [{"quantity": "the reaction's enthalpy at 298 K, in kJ/mol", "methods_and_checks": ["Single points, in Gaussian bases, on PBE0-D3(BJ) structures, with shared vibrational and spin–orbit terms. CCSD(T) is in a triple-zeta basis, with MP2's correction to quadruple zeta. A member may never have been made. The check that follows covers only the members that are marked as within it. On 36 measured main-group bond enthalpies (nearly all to H, halogens or alkyls, and none of them to Ga or In), ωB97M-V is off by a mean of 10 kJ/mol (3.1%), and passes the marks that were set beforehand."], "members": [{"member": "SeHPh (Z = H)", "ωB97M-V": 308.9, "PBE0-D3(BJ)": 310.2, "r²SCAN-D4": 296.1, "ωB97M(2)": 319.9, "CCSD(T)": 312.5}, {"member": "SeMePh (Z = Me)", "ωB97M-V": 306.3, "PBE0-D3(BJ)": 306.6, "r²SCAN-D4": 292.5, "ωB97M(2)": 318.3, "CCSD(T)": 311.6}, {"member": "SePh2 (Z = Ph)", "ωB97M-V": 304.2, "PBE0-D3(BJ)": 300.1, "r²SCAN-D4": 283.2, "ωB97M(2)": 315.2, "CCSD(T)": 308.4}, {"member": "SePhCl (Z = Cl)", "ωB97M-V": 302.9, "PBE0-D3(BJ)": 300.4, "r²SCAN-D4": 284.3, "ωB97M(2)": 313.9, "CCSD(T)": 306.8}], "agreement": {"margin": 4.0, "all methods": {"on_each_member's_sign": {"agree": 4, "disagree": 0}, "on_each_pair's_order": {"agree": 2, "disagree": 0, "too_close_to_tell": 4}}, "PBE0-D3(BJ) against ωB97M-V": {"on_each_member's_sign": {"agree": 4, "disagree": 0}, "on_each_pair's_order": {"agree": 2, "disagree": 0, "too_close_to_tell": 4}, "mean_difference": -1.25, "mean_absolute_difference_as_percent_of_the_mean_size": 0.7, "mean_absolute_difference_in_changes_between_members_as_percent_of_their_mean_size": null}, "r²SCAN-D4 against ωB97M-V": {"on_each_member's_sign": {"agree": 4, "disagree": 0}, "on_each_pair's_order": {"agree": 2, "disagree": 0, "too_close_to_tell": 4}, "mean_difference": -16.5, "mean_absolute_difference_as_percent_of_the_mean_size": 5.4, "mean_absolute_difference_in_changes_between_members_as_percent_of_their_mean_size": null}, "ωB97M(2) against ωB97M-V": {"on_each_member's_sign": {"agree": 4, "disagree": 0}, "on_each_pair's_order": {"agree": 2, "disagree": 0, "too_close_to_tell": 4}, "mean_difference": 11.2, "mean_absolute_difference_as_percent_of_the_mean_size": 3.7, "mean_absolute_difference_in_changes_between_members_as_percent_of_their_mean_size": null}, "CCSD(T) against ωB97M-V": {"on_each_member's_sign": {"agree": 4, "disagree": 0}, "on_each_pair's_order": {"agree": 2, "disagree": 0, "too_close_to_tell": 4}, "mean_difference": 4.25, "mean_absolute_difference_as_percent_of_the_mean_size": 1.4, "mean_absolute_difference_in_changes_between_members_as_percent_of_their_mean_size": null}}}, {"quantity": "the length of the bond that breaks, in Å", "methods_and_checks": ["Relaxed in PBE0-D3(BJ), in the DFT code. On 33 measured gas-phase bond lengths, PBE0-D3(BJ) is off by a mean of 0.009 Å (0.5%), and passes the marks that were set beforehand."], "members": [{"member": "SeHPh (Z = H)", "PBE0-D3(BJ)": 1.904}, {"member": "SeMePh (Z = Me)", "PBE0-D3(BJ)": 1.901}, {"member": "SePh2 (Z = Ph)", "PBE0-D3(BJ)": 1.911}, {"member": "SePhCl (Z = Cl)", "PBE0-D3(BJ)": 1.902}]}]}